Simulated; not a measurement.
{"formula": "CoInAs", "space_group": "Pmn2_1", "property": "band gap", "method": {"name": "HSE06, without phonons or spin–orbit coupling, but for the values that name the coupling", "program": "dft", "known_error": "In our tests HSE06 closed several narrow gaps, of up to 0.3 eV, and an optical one of 0.75 eV. A zero can also be false where the real crystal has a lower symmetry."}, "notes": ["The remaining notes are on the crystal's structure and ground state.", "r²SCAN puts the magnetic metals Cr, Fe and Co too low in energy beside many of their compounds, so one that has been made can seem unstable, most of all where that element is among its competing phases."], "values": {"band_gap_eV": 0.0, "band_gap_with_spin_orbit_eV": 0.0}, "structure": {"cell": {"a": 3.381, "b": 5.503, "c": 6.124}, "sites": [["Co", "2a", 0, 0.1878, 0], ["In", "2a", 0, 0.5357, 0.2812], ["As", "2a", 0, 0.9621, 0.6947]], "relaxed_in": "r²SCAN", "starting_structure": "a calculated one from the Alexandria database"}, "ground_state": {"method": "r²SCAN", "program": "dft", "energy_above_hull_meV_per_atom": 206, "band_gap_eV": 0.0, "magnetic_order": "none"}, "notes_on_the_results": {"notes": ["When HSE06 is made self-consistent with spin–orbit coupling, there is still no gap."]}, "run_times": {"this_property": ["HSE06 single point with band energies (6 atoms, 160 k-points, bands at 6 k-points): 26 s on 16 vCPUs (AMD EPYC).", "r²SCAN+SOC single point with band energies (6 atoms, 224 k-points, with a search for the band edges over many further k-points): 17 s on 16 vCPUs (Intel Xeon).", "HSE06+SOC single point with band energies (6 atoms, 160 k-points, bands at 3 k-points): 4.2 min on 16 vCPUs (AMD EPYC).", "Together these used 79 vCPU-minutes."]}}